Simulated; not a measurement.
{"formula": "NaCu2UBr8", "space_group": "P-1", "property": "refractive index and optical absorption", "method": {"name": "r²SCAN+U by independent particles, moved to HSE06's gap, without excitons, local fields, phonons or spin–orbit coupling", "program": "dft", "known_error": "We have no test on magnets, and in our tests on 54 other crystals with direct gaps over 1.2 eV, it missed the refractive index measured below the gap by 3% on average."}, "notes": ["Spin–orbit coupling, which is left out, splits a partly filled f shell, and may change the gap and this spectrum markedly.", "The onsets share the error of HSE06's gap. We have no test on such magnets, and in our tests on four magnetic dioxides of actinides HSE06 missed the measured gap by 0.3 eV on average.", "The remaining notes are on the crystal's structure and ground state.", "r²SCAN binds monovalent Cu in halides too weakly against divalent Cu and the metal, by 0.3 to 0.5 eV for each Cu atom in our tests against measurement. So it makes the real CuCl, CuBr and CuI unstable, and halides with less Cu too stable.", "The ground state's moments on uranium are the spins alone, without the orbital moments that spin–orbit coupling brings. The real moments on uranium, and their order, may be quite different, or they may vanish.", "r²SCAN+U can choose the wrong magnetic order, or give one to a crystal that really has none."], "caution": "Some of these results are doubtful; see the notes after them.", "structure": {"cell": {"a": 6.856, "b": 7.066, "c": 8.417, "alpha": 69.6, "beta": 90.31, "gamma": 81.66}, "sites": [["Na", "1a", 0, 0, 0], ["Cu", "2i", 0.4667, 0.3782, 0.1487], ["U", "1b", 0, 0, 0.5], ["Br", "2i", 0.1249, 0.2317, 0.6687], ["Br", "2i", 0.1327, 0.2564, 0.1888], ["Br", "2i", 0.3687, 0.7448, 0.5698], ["Br", "2i", 0.3987, 0.7428, 0.0646]], "relaxed_in": "r²SCAN+U (U = 1 eV on uranium)", "starting_structure": "a calculated one from the Alexandria database"}, "values": {"refractive_index_at_long_wavelengths": 2.04, "electronic_permittivity": 4.17, "refractive_index_at_589_nm": 1.64, "refractive_index_at_589_nm_by_polarisation": {"at 45° from c": 1.28, "at 25° from b": 1.82, "nearly perpendicular to the bc plane": 1.81}, "birefringence_at_long_wavelengths": 0.173, "birefringence_at_589_nm": 0.54, "abbe_number": null, "onset_of_direct_absorption_at_1_per_μm_eV": 1.42, "onset_above_band_gap_eV": 0.01, "onset_of_direct_absorption_at_10_per_μm_eV": 1.55, "direct_absorption_at_589_nm_per_μm": 6.1, "efficiency_of_an_ideal_solar_cell_0.5_μm_thick_by_direct_absorption_percent": 31.9}, "ground_state": {"method": "r²SCAN+U", "program": "dft", "energy_above_hull_meV_per_atom": 30, "magnetic_order": "antiferromagnetic", "kind_of_order_is_decided_in_this_method": false}, "notes_on_the_results": {"notes": ["Every transition is moved up by 1.11 eV, which makes the least direct gap 1.42 eV, as in HSE06. That is also its band gap, to within 0.02 eV.", "The transition across r²SCAN+U's least direct gap is weak: its Kane energy 2|p|²/m is 0.06 eV, as a mean over polarisations. No transition at that point up to 3.0 eV higher has a mean Kane energy of 1 eV.", "Some polarisation reaches 1 per μm at 1.42 eV, and at 1.73 eV all of them do, a spread of 0.31 eV. The first polarisation lies at 3° from a and the last at 29° from b, 74° apart.", "Up to 8 eV, the mean ε₂, smoothed by 0.1 eV, has 6 peaks, of which the lowest in energy and the most prominent are 2.6 at 1.6 eV, 0.90 at 3.0 eV, 1.9 at 5.2 eV and 2.9 at 6.8 eV.", "Light of 589 nm lies above the direct gap, so the index there is the real part of a complex one, which we haven't tested and which can change fast with the wavelength. The mean index doesn't rise from 656 nm to 486, where it is 2.00 and 1.99, so it has no Abbe number.", "Sunlight (AM1.5G) offers 32.6 mA/cm² above the band gap of 1.41 eV, of which a film 500 nm thick on a mirror, with no reflection at its front, absorbs 31.2. With only the radiative loss of a perfect absorber with that gap, a film's efficiency would be 31.9%. That is as uncertain as the absorption near the edge.", "The shift exceeds the gap that it corrects, so the strength of the absorption near the edge is uncertain. Where that absorption is strong, the index is uncertain too, even at long wavelengths. In a magnet one shift for all transitions is crude, and those within an ion's own shell, which colour many such crystals, are missing. With uranium, spin–orbit coupling could lower the edge by anything from almost nothing to about 1.2 eV, and no value from this spectrum is corrected for that. If p, d or f levels of uranium form a band edge, spin–orbit coupling mixes them, which can brighten a weak or forbidden transition, though not one that parity forbids, and can shrink the spread between polarisations. r²SCAN+U misplaces the f levels of uranium, so the transitions from or to them are unreliable.", "The remaining notes are on the crystal's structure and ground state.", "The magnetic order is undecided, since the lowest states are too close to rank with confidence.", "The gap depends on the order: in r²SCAN+U and on the same k-points, another state, with a net moment of 1.0 μB per formula unit, has a gap that is 0.06 eV narrower.", "The crystal has moments on Cu, which has no U, and in our tests on such compounds the gap in r²SCAN+U was typically a third of HSE06's."]}, "run_times": {"this_property": ["HSE06 single point with band energies, 2 runs (24 atoms, 12 k-points, bands at 7 k-points, spin-polarised): 62 to 81 min each on 32 vCPUs (Intel Xeon).", "PBEsol+U single point, 2 runs (24 atoms, 4 k-points, spin-polarised): 23 s to 11 min each on 4 vCPUs (Intel Xeon).", "PBEsol+U search for the lowest filling of the orbitals (24 atoms, 4 k-points, spin-polarised, light settings): 8.7 min on 4 vCPUs (Intel Xeon).", "r²SCAN+U single point with independent-particle optics, with its SCF unconverged (24 atoms, 60 k-points, 155 empty bands, spin-polarised): 8.9 min on 16 vCPUs (Intel Xeon).", "r²SCAN+U single point with independent-particle optics (24 atoms, 60 k-points, 155 empty bands, k·p interpolation between the k-points, spin-polarised): 56 min on 32 vCPUs (Intel Xeon).", "r²SCAN+U single point with independent-particle optics (24 atoms, 60 k-points, 1 k-point for the optics, 56 empty bands, spin-polarised): 31 min on 16 vCPUs (Intel Xeon).", "Together these used 119 vCPU-hours."]}}